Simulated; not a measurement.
{"formula": "Ca3Ru4Sn4", "space_group": "I-43m", "property": "Bader charges", "method": {"name": "r²SCAN, with Bader's analysis of the density", "program": "our DFT code", "known_error": "In our tests on over 100 crystals, our DFT code's and VASP's mean charges of an element differed by 0.01 e in the median, and by about 0.3 e at most, in perchlorates, where our DFT code's match a calculation with all the electrons."}, "notes": ["A Bader charge is not an oxidation state: in a salt it's usually smaller, and in an alloy it also counts how the atoms share the space.", "Our own script averages the atoms' charges, and gives any maximum of the density on a bond between two like atoms of a non-metal or metalloid to those atoms.", "Electrons between the atoms, as in an electride, count as an atom's unless the density has a maximum there.", "The values leave out spin–orbit coupling."], "structure": {"cell": {"a": 7.99}, "sites": [["Ca", "6b", 0, 0.5, 0.5], ["Ru", "8c", 0.1197, 0.1197, 0.1197], ["Sn", "8c", 0.3039, 0.3039, 0.3039]], "relaxed_in": "r²SCAN", "starting_structure": "a calculated one from the Alexandria database"}, "values": {"mean_charges_e": {"Ca": 1.41, "Ru": -0.76, "Sn": -0.3}, "mean_basin_volumes_Å3": {"Ca": 15.6, "Ru": 21.9, "Sn": 30.1}}, "ground_state": {"method": "r²SCAN", "program": "our DFT code", "energy_above_hull_meV_per_atom": 73, "magnetic_order": "none"}, "run_times": {"this_property": ["Our DFT code, r²SCAN single point with Bader charges (11 atoms, 7×7×7 k-mesh): 32 s on 4 vCPUs (Intel Xeon)."]}}